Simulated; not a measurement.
{"formula": "LaRh6GeSb3", "space_group": "P-6m2", "property": "relaxed structure and formation energy", "method": {"name": "r²SCAN", "program": "dft", "known_error": "On compounds other than oxides and halides in our tests, it missed measured formation enthalpies by 0.06 eV per atom and volumes by 1.6% on average. Its competing phases and elements may have used any of our builds. Put on one zero, their energies agreed within 0.13 meV per atom in nine of ten, but about one magnetic run in fifty ended in another state."}, "notes": ["A learned potential took the relaxation's first steps, and DFT finished it. No distortion of lower symmetry was looked for, except any that an order of spins or orbitals brings, so the crystal may be unstable against one.", "The values with spin–orbit coupling rest on a further run, with no atom moved. All the others leave it out.", "The hull is built from a list of measured and predicted phases of these elements, in the same method. Most of those were relaxed by a learned potential and then loosely by DFT, which in a few left the potential's cell as it was.", "In our tests the cohesive energies of 22 transition metals missed by 0.4 eV per atom on average, and a compound carries its elements' errors in proportion.", "The states at the Fermi level are averaged over about 0.1 eV.", "A label such as Rh1 counts that element's sites, in the structure's order.", "Our list of phases has no other structure of this formula, so none was compared."], "values": {"formation_energy_eV_per_atom": -0.679, "energy_above_hull_meV_per_atom": 13, "cohesive_energy_eV_per_atom": 5.05, "band_gap_eV": 0.0, "states_at_fermi_level_per_eV_per_atom": 0.55, "unenhanced_sommerfeld_coefficient_mJ_per_K2_per_mol_of_atoms": 1.3, "density_g_per_cm3": 10.17, "volume_Å3_per_atom": 17.72, "magnetic_order": "none", "formation_energy_with_spin_orbit_eV_per_atom": -0.674, "band_gap_with_spin_orbit_eV": 0.0, "states_at_fermi_level_with_spin_orbit_per_eV_per_atom": 0.55, "dimensions_of_bonding": 3, "is_polar": false, "nearest_neighbours_Å": {"Rh–Ge": 2.53, "Rh–Sb": 2.6, "La–Sb": 3.21}, "neighbours": {"La": "6 Sb at 3.21 Å, 6 Rh at 3.35 Å and 2 La at 4.02 Å [6 more Rh at 3.76 Å]", "Rh1": "1 Ge at 2.53 Å, 4 Sb at 2.70 Å and 6 Rh (4 at 3.00 and 2 at 3.09 Å)", "Rh2": "2 Ge at 2.59 Å, 2 Sb at 2.60 Å, 6 Rh (2 at 2.83 and 4 at 3.00 Å) and 2 La at 3.35 Å", "Ge": "9 Rh (3 at 2.53 and 6 at 2.59 Å) [tricapped trigonal prism]", "Sb": "6 Rh (2 at 2.60 and 4 at 2.70 Å), 2 Sb at 3.15 Å and 2 La at 3.21 Å"}, "lowest_mixture_of_other_formulas": [{"formula": "LaRh6Sb4", "space_group": "P-6m2", "share_of_atoms": 0.75, "formation_energy_eV_per_atom": -0.661, "structure_is_from": "OQMD"}, {"formula": "LaRh6Ge4", "space_group": "P-6m2", "share_of_atoms": 0.25, "formation_energy_eV_per_atom": -0.785, "structure_is_from": "the Materials Project"}], "energy_above_that_mixture_meV_per_atom": 13}, "structure": {"cell": {"a": 7.479, "c": 4.024}, "sites": [["La", "1a", 0, 0, 0], ["Rh", "3j", 0.529, 0.471, 0], ["Rh", "3k", 0.207, 0.793, 0.5], ["Ge", "1c", "1/3", "2/3", 0], ["Sb", "3k", 0.807, 0.193, 0.5]], "relaxed_in": "r²SCAN", "before_relaxation": {"source": "a calculated one from the Open Quantum Materials Database", "space_group": "P-6m2", "cell": {"a": 7.536, "c": 4.046}, "sites": [["La", "1a", 0, 0, 0], ["Rh", "3j", 0.5297, 0.4703, 0], ["Rh", "3k", 0.2063, 0.7937, 0.5], ["Ge", "1c", "1/3", "2/3", 0], ["Sb", "3k", 0.8075, 0.1925, 0.5]]}}, "notes_on_the_results": {"notes": ["The formation energy is relative to double hcp La, fcc Rh, diamond Ge and rhombohedral Sb.", "No lower state came from starting with parallel or opposed spins."]}, "run_times": {"relaxation_and_ground_state": ["The learned potential PET-MAD, first guess at the structure, which DFT may not use (11 atoms): 18 s on 4 vCPUs (AMD EPYC).", "r²SCAN single point, 11 runs (11 atoms): from 13 s (225 k-points, light settings) to 43 s (225 k-points, spin-polarised, light settings) on 4 vCPUs, summing to 4.7 min.", "r²SCAN single point, 3 runs (spin-polarised, light settings): from 17 s (11 atoms, 225 k-points) to 22 s (22 atoms, 162 k-points) on 16 vCPUs (AMD EPYC), summing to 57 s.", "r²SCAN relaxation (11 atoms, 250 k-points, 5 steps): 13 s on 16 vCPUs (AMD EPYC).", "r²SCAN single point with band energies (11 atoms, 270 k-points, bands at 120 k-points): 13 s on 16 vCPUs (AMD EPYC).", "r²SCAN single point with density of states (11 atoms, 112 k-points, 896-point k-mesh for the density of states): 27 s on 4 vCPUs (Intel Xeon).", "r²SCAN+SOC single point with density of states (11 atoms, 112 k-points, 896-point k-mesh for the density of states): 32 s on 16 vCPUs (AMD EPYC).", "Together these used 52 vCPU-minutes."]}}